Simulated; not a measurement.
{"formula": "Ag2BiScS4", "space_group": "P2/m", "property": "band gap", "method": {"name": "HSE06, without phonons or spin–orbit coupling, but for the values that name the coupling", "program": "dft", "known_error": "In our tests on 56 compounds of Tl, Pb or Bi, HSE06 without spin–orbit coupling missed the measured gap by 0.5 eV on average, and was usually too wide."}, "notes": ["The change that spin–orbit coupling makes to the gap is from HSE06 made self-consistent with it.", "In our tests on 16 gaps under 4 eV, HSE06 with the coupling was 0.2 eV narrower than measured on average, and it can be 1 eV narrower in an ionic crystal.", "Coordinates of k are in the reciprocal axes of the conventional cell."], "structure": {"cell": {"a": 6.721, "b": 3.889, "c": 6.847, "beta": 110.7}, "sites": [["Ag", "1a", 0, 0, 0], ["Ag", "1f", 0, 0.5, 0.5], ["Bi", "1e", 0.5, 0.5, 0], ["Sc", "1g", 0.5, 0, 0.5], ["S", "2m", 0.2563, 0, 0.7275], ["S", "2n", 0.2668, 0.5, 0.2661]], "relaxed_in": "r²SCAN", "starting_structure": "a calculated one from the Alexandria database"}, "values": {"band_gap_eV": 1.49, "gap_type": "indirect", "valence_top_at": "zone-boundary point k = (0, 0.5, 0)", "conduction_bottom_at": "zone-boundary point k = (0, 0, 0.5)", "least_direct_gap_eV": 2.23, "least_direct_gap_at": "zone-boundary point k = (0, 0, 0.5)", "band_gap_with_spin_orbit_eV": 1.15, "least_direct_gap_with_spin_orbit_eV": 1.79}, "ground_state": {"method": "r²SCAN", "program": "dft", "energy_above_hull_meV_per_atom": 39, "band_gap_eV": 1.12, "band_gap_with_spin_orbit_eV": 0.84, "magnetic_order": "none"}, "run_times": {"this_property": ["HSE06 single point with band energies, 2 runs (8 atoms): 14 s (30 k-points, bands at 2 k-points) and 27 s (96 k-points, bands at 4 k-points) on 16 vCPUs (AMD EPYC).", "HSE06+SOC single point with band energies (8 atoms, 30 k-points, bands at 2 k-points): 74 s on 16 vCPUs (AMD EPYC).", "Together these used 31 vCPU-minutes."]}}